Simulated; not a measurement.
{"step": "Al–O + H₂O → Al–OH + H–O", "site": "one of the stack's own Al–O bonds", "place": "0.4 Å into the amorphous Al₂O₃ from interface 1, bixbyite In₂O₃(001) under amorphous Al₂O₃", "stack": "amorphous Al₂O₃ on bixbyite In₂O₃(001)", "series": ["the reactions of one bond (at Al140–O227, one of the stack's own Al–O bonds) in a stack of amorphous Al₂O₃ on bixbyite In₂O₃(001), by the reagent"], "model": "The clean cell has 230 atoms and is 10.2 × 10.2 Å in the plane. It repeats 15 Å of bixbyite In₂O₃ and 12 Å of amorphous Al₂O₃, with no vacuum. The periodic stack has 15 Å of bixbyite In₂O₃(001), at its own lattice, and 12 Å of amorphous Al₂O₃, with two abrupt interfaces and no hydrogen. The glass was melted and quenched between the crystal's faces, with springs to keep the crystal whole, on the learned potential NEP89, and then annealed on the learned potential PET-MAD, while a restraint kept the layers from polarising along the normal. This one was chosen from 8 that r²SCAN relaxed, by their energies, gaps, built-in fields and odd coordinations. r²SCAN aged it by keeping whichever of 140 local disturbances lowered it, and relaxed its atoms and its period. It is one model of many possible local structures. The disorder of so small a cell leaves a built-in field of about 0.5 V/nm in the film, in HSE06, which shifts its levels with depth.", "method": "Plane-wave PAW DFT in our DFT code, with waves that fade out about a cutoff of 510 eV and end at 561, the one k-point (¼, ¼, ¼) and 0.01 eV of Gaussian smearing. A model of springs sketched routes for this step, with its possible partners and the sides from which they meet. PET-MAD and another learned potential followed those, and proposed 2 routes. The meta-GGA r²SCAN took a single point at each one's top, and relaxed the ends of the lowest 1, with all atoms free in a fixed lattice. It ran a climbing-image nudged elastic band of five inner images on 1 of them. The screened hybrid HSE06 then relaxed that route's ends and band again. The values in the double range-separated hybrid HISS are single points on HSE06's structures. The values in r²SCAN+rVV10 and the GGA RPBE are single points on r²SCAN's structures. The periodic images of each stage's fitted dipole are removed by this study's own model of layered dielectrics. Every functional's start, top and end were solved with a search for lower electronic states. This is one step at one site of one model, and another mechanism can be lower. The energies have no vibrations, tunnelling or temperature.", "known_errors": "Against 10 measured activation energies of H₂'s reaction with dangling bonds and of the H's loss, with zero-point terms, HSE06 was 0.35 eV off on average (16% of their size). That missed our marks, but beat predicting no change between like cases. The others' mean misses were: HISS 0.36 eV (17%), r²SCAN 0.39 eV (18%). At the Si and Ge of a channel, its barriers counted from H₂ in the gas were on average 0.33 eV too low (21%), and its energies to free an H atom 0.48 eV too high (18%). Some of the measured barriers count from H₂ dissolved in the oxide, which could move that first error by 0.1 eV (6%) either way. Those are all in Si, SiGe, SiC or SiO₂, and no other material's, passivant's or step's energy was checked. In 162 cases drawn at random, a wider search from another seed found a top over 0.1 eV lower in r²SCAN for 11, by up to 1.05 eV (65% of its barrier). In 124 cases, VASP's r²SCAN barrier on the same structures differed by 0.01 eV on average (0.9%).", "notes": ["In HSE06 and r²SCAN no part of the molecule ends on the bond's own Al140.", "In HSE06 the program warned that an end may lie above its minimum, which would make the barrier from it too low.", "In HSE06 the path dips at least 0.10 eV under its start on that side of the top, so the barrier from that dip is higher.", "The two paths differ in whether Al133–O196 changes, so some of the functionals' spread may come from that."], "conventions": "The reaction energy is the end's less the start's. Each is this route's own local minimum, with the reactants or the products side by side, and their lowest form can lie well under it. Atoms keep their numbers in the clean stack, but for added ones and the site's own H, which follow those, and z runs across the layers. Each near atom is given in one periodic image, so a bond may cross the cell's edge. An IAO charge is an atom's charge in our DFT code's intrinsic atomic orbitals.", "bonds_in_HSE06": {"broken": ["O231–H233"], "formed": ["Al127–O231", "Al140–O216", "Al156–O206", "Al164–O224", "O227–H233"]}, "barrier_eV": {"HSE06": 1.27, "HISS": 1.34, "r²SCAN": 1.25, "r²SCAN+rVV10": 1.24, "RPBE": 1.2}, "reverse_barrier_eV": {"HSE06": 0.92, "HISS": 0.9, "r²SCAN": 0.94, "r²SCAN+rVV10": 0.95, "RPBE": 1.1}, "reaction_energy_eV": {"HSE06": 0.34, "HISS": 0.44, "r²SCAN": 0.31, "r²SCAN+rVV10": 0.29, "RPBE": 0.1}, "eV over the neutral site alone and H₂O in the gas": {"start": {"HSE06": 0.31, "HISS": 0.16, "r²SCAN": 0.09, "r²SCAN+rVV10": -0.16, "RPBE": 1.14}, "top": {"HSE06": 1.58, "HISS": 1.5, "r²SCAN": 1.34, "r²SCAN+rVV10": 1.08, "RPBE": 2.34}, "end": {"HSE06": 0.65, "HISS": 0.6, "r²SCAN": 0.4, "r²SCAN+rVV10": 0.12, "RPBE": 1.24}}, "agreement_of_the_functionals": {"spread_of_the_barrier": "0.14 eV, or 11% of HSE06's barrier", "all_give_the_reaction_energy_one_sign": true}, "paths": {"HSE06": {"distance_along_it_angstrom": [0.0, 1.38, 1.78, 2.82, 3.89, 5.89, 6.81], "uncorrected_energy_eV": [0.0, 0.03, -0.1, 0.53, 1.27, 0.57, 0.35], "lengths_angstrom": {"Al127–O231": [3.08, 3.06, 3.11, 2.84, 2.87, 1.97, 1.9], "Al140–O216": [2.83, 2.85, 2.82, 2.84, 3.07, 2.77, 2.04], "Al140–O231": [3.49, 3.35, 3.41, 3.29, 3.07, 3.45, 3.35], "Al156–O206": [2.77, 2.11, 2.04, 2.1, 2.15, 2.12, 2.13], "Al164–O224": [2.75, 2.65, 2.63, 2.25, 1.97, 2.23, 2.21], "O227–H233": [2.88, 2.83, 2.85, 2.27, 1.16, 0.97, 0.97], "O231–H233": [1.0, 1.01, 1.0, 0.96, 1.3, 3.15, 3.55]}}, "r²SCAN": {"distance_along_it_angstrom": [0.0, 1.01, 1.87, 3.0, 4.01, 5.05, 5.95], "uncorrected_energy_eV": [0.0, 0.14, 0.47, 1.26, 1.07, 0.53, 0.32], "lengths_angstrom": {"Al127–O231": [3.08, 2.93, 2.85, 2.85, 2.45, 1.96, 1.9], "Al133–O196": [2.39, 2.22, 2.18, 2.21, 2.18, 2.11, 2.08], "Al140–O216": [2.84, 2.84, 2.84, 3.07, 3.0, 2.71, 2.03], "Al140–O231": [3.5, 3.37, 3.3, 3.08, 3.31, 3.46, 3.35], "Al156–O206": [2.65, 2.12, 2.08, 2.11, 2.1, 2.08, 2.09], "Al164–O224": [2.77, 2.67, 2.32, 2.0, 2.07, 2.29, 2.21], "O227–H233": [2.87, 2.78, 2.28, 1.13, 0.98, 0.98, 0.97], "O231–H233": [1.01, 1.02, 0.97, 1.36, 2.3, 3.17, 3.53]}}}, "hydrogen's_vibrations_in_r²SCAN": {"moving_atoms_with_all_others_held": ["H233"], "harmonic_modes_per_cm": {"start": [955, 1445, 2698], "top": [707, 1394, 1565], "end": [718, 946, 3480]}, "note": "The top's unstable mode needs atoms that are held here, so it isn't among these, and the top's zero-point term keeps a mode too many.", "zero_point_energy_to_add_eV": {"barrier": {"H": -0.089, "D": -0.063}, "reverse_barrier": {"H": -0.092, "D": -0.065}, "reaction_energy": {"H": 0.003, "D": 0.002}}}, "rates": {"about": "Estimates as (kT/h) exp(−barrier/kT), with any zero-point term above, and with no entropy or tunnelling. They are for atoms that already lie as at that end, so the supply of a reactant isn't in them. A barrier under 0.15 eV has none, nor has a path with no top between its ends, or an end that is held or that lies over a dip. The isotope ratio is from the harmonic partition functions of the modes above. An error of 0.1 eV is a factor of 18 at 125 °C, and of 6 at 400 °C.", "forward at 125 °C": {"log10_per_second": {"HSE06": -2.0, "HISS": -2.9, "r²SCAN": -1.8, "r²SCAN+rVV10": -1.7, "RPBE": -1.1}, "spread_in_decades": 1.8, "rate_over_that_with_D_for_every_moving_H": 2.0}, "forward at 400 °C": {"log10_per_second": {"HSE06": 4.3, "HISS": 3.8, "r²SCAN": 4.5, "r²SCAN+rVV10": 4.5, "RPBE": 4.8}, "spread_in_decades": 1.0, "rate_over_that_with_D_for_every_moving_H": 1.4}, "reverse at 125 °C": {"log10_per_second": {"HSE06": 2.4, "HISS": 2.7, "r²SCAN": 2.2, "r²SCAN+rVV10": 2.1, "RPBE": 0.2}, "spread_in_decades": 2.5, "rate_over_that_with_D_for_every_moving_H": 2.2}, "reverse at 400 °C": {"log10_per_second": {"HSE06": 6.9, "HISS": 7.1, "r²SCAN": 6.8, "r²SCAN+rVV10": 6.7, "RPBE": 5.6}, "spread_in_decades": 1.5, "rate_over_that_with_D_for_every_moving_H": 1.6}}, "electrons_in_HSE06": {"gap of bixbyite In₂O₃, eV": 2.6, "start": {"iao_charges": {"O231": -0.67, "H232": 0.37, "H233": 0.37, "Al140": 1.31, "O227": -0.86}}, "top": {"iao_charges": {"O231": -0.73, "H232": 0.38, "H233": 0.36, "Al140": 1.32, "O227": -0.82}}, "end": {"iao_charges": {"O231": -0.79, "H232": 0.36, "H233": 0.39, "Al140": 1.29, "O227": -0.72}, "localised orbitals over the valence edge of bixbyite In₂O₃": [{"eV": 0.17, "spin": "both", "filling": 1.0, "largest_shares": {"O231": 0.2, "O216": 0.17, "O230": 0.12, "O205": 0.07}}]}}, "ends_in_HSE06": {"start": [{"atom": "O231", "bonds_angstrom": {"H232": 0.985, "H233": 1.002, "Al161": 1.993}, "bond_angles_degrees": [102.5, 109.3, 119.5]}, {"atom": "H232", "bonds_angstrom": {"O231": 0.985}}, {"atom": "H233", "bonds_angstrom": {"O231": 1.002}}, {"atom": "Al140", "bonds_angstrom": {"O227": 1.733, "O224": 1.743, "O203": 1.779, "O205": 1.783}, "bond_angles_degrees": [90.4, 102.7, 111.3, 111.7, 115.5, 125.8]}, {"atom": "O227", "bonds_angstrom": {"Al140": 1.733, "In44": 2.102, "In41": 2.108}, "bond_angles_degrees": [103.5, 117.9, 123.6]}], "end": [{"atom": "O231", "bonds_angstrom": {"H232": 0.968, "Al127": 1.896, "Al161": 2.016}, "bond_angles_degrees": [98.6, 115.1, 132.4]}, {"atom": "H232", "bonds_angstrom": {"O231": 0.968}}, {"atom": "H233", "bonds_angstrom": {"O227": 0.968}}, {"atom": "Al140", "bonds_angstrom": {"O205": 1.783, "O224": 1.791, "O227": 1.835, "O203": 1.861, "O216": 2.039}}, {"atom": "O227", "bonds_angstrom": {"H233": 0.968, "Al140": 1.835, "In41": 2.22, "In44": 2.268}, "bond_angles_degrees": [101.0, 101.3, 103.8, 104.1, 115.9, 131.7]}]}, "near_atoms_in_HSE06_angstrom": {"start": {"H233": [-0.66, -1.13, 0.16], "O227": [0.92, 0.82, -1.25], "O231": [-1.32, -0.69, 0.76], "H232": [-1.81, -0.1, 0.14], "Al140": [1.98, -0.03, -0.17], "In44": [-0.53, -0.29, -2.28], "O224": [1.15, -0.51, 1.28], "O216": [0.05, -1.99, -0.84], "O172": [-1.93, 0.99, -1.16], "O115": [-0.58, 1.8, 1.45], "Al151": [-1.34, 2.26, -0.04], "Al161": [-0.37, 0.11, 2.32], "O190": [-0.28, 3.29, -0.94], "Al127": [-0.04, -3.43, 0.18], "O205": [2.87, -1.12, -1.27], "O203": [3.09, 0.98, 0.78], "O230": [0.01, -1.62, 3.2], "O217": [-2.01, -0.08, 3.11], "In41": [1.59, 2.21, -2.68], "O88": [0.2, 1.07, -3.9], "Al164": [3.67, 0.04, 2.25], "O180": [-3.35, -2.2, 1.77], "O113": [2.57, 3.19, -0.93], "O117": [-3.83, -1.79, -0.67], "O188": [-1.45, -4.04, 1.07], "Al121": [-3.01, -3.23, 0.27], "O171": [4.09, -1.69, 1.12], "Al156": [-4.42, -1.08, 0.85], "Al133": [-2.67, -1.87, 3.42], "O206": [-5.08, 1.02, -0.84]}, "top, those over 0.1 Å from the start": {"H233": [0.0, 0.0, 0.0], "O227": [0.68, 0.49, -0.79], "O231": [-0.69, -0.66, 0.87], "H232": [-1.63, -0.68, 0.69], "Al140": [2.16, -0.16, -0.12], "In44": [-0.59, -0.43, -2.23], "O224": [1.72, -0.5, 1.53], "O216": [0.03, -2.16, -1.06], "Al151": [-1.28, 2.17, -0.05], "Al161": [-0.38, 0.13, 2.5], "O190": [-0.14, 3.1, -1.01], "O205": [2.88, -1.14, -1.39], "O203": [3.17, 1.05, 0.63], "O230": [0.1, -1.52, 3.32], "O88": [0.2, 1.08, -3.73], "Al164": [3.51, -0.01, 2.21], "O180": [-3.29, -1.99, 1.58], "O117": [-3.86, -1.8, -0.82], "O171": [4.12, -1.66, 0.98], "Al156": [-4.48, -0.84, 0.61], "Al133": [-2.8, -1.89, 3.36], "O206": [-4.88, 0.81, -0.72]}, "end, those over 0.1 Å from the start": {"H233": [0.75, 1.43, -0.38], "O227": [1.07, 0.87, -1.11], "O231": [-0.95, -1.37, 0.99], "H232": [-1.87, -1.46, 1.28], "Al140": [2.03, -0.4, -0.2], "In44": [-0.53, -0.34, -2.19], "O224": [1.44, -0.47, 1.5], "O216": [0.57, -1.68, -0.82], "O172": [-1.8, 1.06, -1.22], "O115": [-0.47, 1.68, 1.33], "Al161": [-0.33, -0.03, 2.36], "O190": [-0.23, 3.36, -0.88], "Al127": [-0.17, -2.96, 0.31], "O205": [3.0, -1.2, -1.46], "O203": [3.1, 0.9, 0.58], "O230": [0.15, -1.55, 3.4], "O217": [-2.06, -0.16, 2.97], "In41": [1.66, 2.31, -2.69], "O88": [0.25, 1.09, -3.76], "Al164": [3.48, 0.03, 2.19], "O180": [-3.44, -2.06, 1.62], "O113": [2.54, 3.28, -0.97], "O117": [-3.98, -1.81, -0.81], "O188": [-1.54, -4.02, 1.01], "Al121": [-3.1, -3.19, 0.21], "O171": [3.99, -1.68, 0.99], "Al156": [-4.58, -0.85, 0.6], "Al133": [-2.88, -1.97, 3.39], "O206": [-4.87, 0.81, -0.7]}}, "run_times": ["r²SCAN relaxation in our DFT code (230 atoms): 73 s on 16 vCPUs (AMD EPYC).", "r²SCAN single point with a search for lower states in our DFT code, 4 runs (230 to 233 atoms): 100 to 212 s each on 16 vCPUs (AMD EPYC, Intel Xeon).", "sketches of the reaction's routes from a model of springs: 4 s on 2 vCPUs (AMD EPYC).", "searches for saddles and their ends with a learned potential, and not DFT (233 atoms): 30 s on one shared H100.", "r²SCAN single point in our DFT code, 2 runs (233 atoms): 41 to 43 s each on 16 vCPUs (AMD EPYC, Intel Xeon).", "r²SCAN relaxation of a reaction's end in our DFT code, 2 runs (233 atoms): 73 to 90 s each on 16 vCPUs (AMD EPYC).", "search of the reaction's routes with the learned potential PET-MAD (233 atoms): 1,235 s on 16 vCPUs (AMD EPYC).", "r²SCAN elastic band in our DFT code (233 atoms): 550 s on 16 vCPUs (AMD EPYC).", "HSE06 relaxation in our DFT code (230 atoms): 186 s on 16 vCPUs (AMD EPYC).", "HSE06 single point with a search for lower states in our DFT code (230 atoms): 371 s on 32 vCPUs (AMD EPYC).", "HSE06 relaxation of a reaction's end in our DFT code, 2 runs (233 atoms): 12 to 16 s each on one H200.", "HSE06 elastic band in our DFT code (233 atoms): 93 s on one H200.", "HSE06 single point with a search for lower states in our DFT code, 3 runs (233 atoms): 27 to 30 s each on one H200.", "HISS single point with a search for lower states in our DFT code, 3 runs (233 atoms): 42 to 52 s each on one H200.", "HISS single point with a search for lower states in our DFT code (230 atoms): 462 s on 32 vCPUs (AMD EPYC).", "RPBE single point with a search for lower states in our DFT code, 4 runs (230 to 233 atoms): 61 to 107 s each on 16 vCPUs (AMD EPYC, Intel Xeon).", "r²SCAN+rVV10 single point with a search for lower states in our DFT code, 4 runs (230 to 233 atoms): 85 to 178 s each on 16 vCPUs (AMD EPYC, Intel Xeon).", "r²SCAN displacements of hydrogen in our DFT code, 3 runs (233 atoms): 222 to 258 s each on 16 vCPUs (Intel Xeon)."]}